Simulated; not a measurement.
{"formula": "Ba2PtCuAl4", "space_group": "Amm2", "property": "plasma frequency and Fermi velocity", "method": {"name": "r²SCAN", "program": "The DFT code and BoltzTraP2 26.3.1", "known_error": "In our tests on 28 metals, its plasma frequencies missed the measured ones by 13% in the median and were mostly too high, most of all in the magnets Fe and FeSn, at 1.7 and 2.6 times the measured."}, "notes": ["BoltzTraP2 interpolated the bands from 1254 irreducible k-points. The sums over the Fermi surface are at 300 K, without spin–orbit coupling. The plasma frequency is Drude's, unscreened. All electrons are taken to have one mean free path λ, which isn't calculated. Correlations that make electrons heavier are left out."], "structure": {"cell": {"a": 7.318, "b": 4.233, "c": 12.447}, "sites": [["Ba", "2a", 0, 0, 0], ["Ba", "2b", 0.5, 0, 0.082], ["Pt", "2a", 0, 0, 0.2661], ["Cu", "2b", 0.5, 0, 0.8134], ["Al", "4c", 0.1881, 0, 0.7321], ["Al", "4c", 0.3161, 0, 0.3528]], "relaxed_in": "r²SCAN", "starting_structure": "a calculated one from the Open Quantum Materials Database"}, "values": {"plasma_frequency_eV": 3.75, "rms_fermi_velocity_1e5_m_per_s": 5.0, "resistivity_times_mean_free_path_1e-16_ohm_m2": 19.0, "lowest_plasma_frequency_eV": 2.65, "highest_plasma_frequency_eV": 4.33, "resistivity_times_mean_free_path_along_best_axis_1e-16_ohm_m2": 14.8, "resistivity_times_mean_free_path_along_worst_axis_1e-16_ohm_m2": 30.5}, "ground_state": {"method": "r²SCAN", "program": "dft", "energy_above_hull_meV_per_atom": 7, "magnetic_order": "none"}, "notes_on_the_results": {"notes": ["The plasma frequency is 4.33 eV along b, 4.05 along a and 2.65 along c, with a root mean square of 3.75. On their own k-mesh, these sums have 0.52 states per eV and atom at the Fermi level.", "The resistivity times λ is 14.8 × 10⁻¹⁶ Ω m² along b, 17.4 along a and 30.5 along c, with a harmonic mean of 19.0."]}, "run_times": {"this_property": ["r²SCAN single point with band energies (8 atoms, 240 k-points, bands at 83 k-points): 26 s on 4 vCPUs (AMD EPYC).", "r²SCAN single point with band energies, 6 runs (8 atoms, 240 k-points): from 11 s (bands at 192 k-points) to 28 s (bands at 1,254 k-points) on 16 vCPUs (AMD EPYC), summing to 1.7 min.", "BoltzTraP2, band interpolation and Boltzmann transport, 4 runs (8 atoms, 5 bands): from 4 s (83 irreducible k-points) to 10 s (1,254 irreducible k-points) on 4 vCPUs (AMD EPYC), summing to 24 s.", "Together these used 31 vCPU-minutes."]}}